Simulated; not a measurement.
{"material": "amorphous Zr₇₁Ta₁₉Cu₁₀", "nominal_atomic_percent": {"Cu": 10.0, "Ta": 19.0, "Zr": 71.0}, "how_its_cells_were_made": "The learned potential PET-MAD-S 1.6 cooled 6 melts of about 100 atoms (starting temperature 2100 to 2400 K) at 16 to 50 K/ps, with its pressure corrected to DFT's, to 45% of their starting temperature, and then to 300 K in a few ps. VASP, in r²SCAN at one k-point, without spin, then relaxed each glass's atoms and volume at 0 K. So fast a quench leaves more disorder than a real glass has, and the composition may really crystallise or unmix.", "cells": 6, "density": {"method": "The volume that VASP's r²SCAN gave after the learned potential's quench.", "known_error": "Against 31 measured amorphous metals it was 3% high on average, and its root-mean-square error in a change was 9%.", "g_per_cm3": 8.25}, "resistivity": {"method": "Calculated by the Kubo–Greenwood formula, in r²SCAN without spin, by our plane-wave PAW DFT code, at 500 eV on a shifted 3×3×3 mesh. The formula's delta function is broadened to a half-width of 0.1 eV at 1/e of its height. The cells' conductivities are averaged over the axes and then over the cells. The structure is VASP's relaxed one, with no thermal motion, so the temperature enters only by the Fermi function. Spin–orbit coupling, localisation beyond the cell, and a real sample's impurities, voids and surfaces are left out.", "known_error": "It narrowly missed our bar on 93 measured amorphous metals with under 40% of Mn, Fe and Co. It was about 10% low on average, and the root-mean-square error of the logarithm was 26% (32% among films), against 53% for one constant. By a split made afterwards, the 71 that are based on transition metals give 21% against 28%, with 83% of clearly different pairs in the right order, where our bar is 85%. All ten that measure over 300 µΩ cm came out at 0.4 to 0.7 of that. Only one of the 93 held nitrogen, and none was a boride or phosphide of an early transition metal.", "numerical_tests": "In tests on other cells, a 4×4×4 mesh moved seven resistivities by −2 to +7%. In PBEsol, 200 atoms moved three glasses' by about 1%, and raised a better conductor's by 19%. Our own sum on VASP's matrix elements agreed within 3% in three cells, in r²SCAN and PBEsol.", "cautions": ["Some of these results are doubtful; see the notes after them."], "at_300_k_microohm_cm": 147.0, "its_standard_error_over_the_cells": 2.0, "by_cell_microohm_cm": {"1": 151.0, "2": 142.0, "3": 149.0, "4": 151.0, "5": 149.0, "6": 139.0}, "at_other_broadenings_microohm_cm": {"0.05 eV": 152.0, "0.2 eV": 142.0, "0.4 eV": 137.0}, "notes_on_the_results": {"cautions": ["In cells 1, 3, 4 and 6, Bragg reflections are stronger than in most of our glasses, and such partial order can lower the resistivity.", "In cells 1, 2 and 4, the program found no broadening at which the conductivity is level at 300 K.", "Among the checked alloys that were calculated at 100 to 200 µΩ cm, one constant did as well as this method (22%), so a small difference from another such alloy may not be real."]}}, "thermal_conductivity": {"method": "The electrons' part is from the same Kubo–Greenwood sums, in r²SCAN without spin, by our plane-wave PAW DFT code. The vibrations' part is by the harmonic theory of Allen and Feldman, in r²SCAN without spin, by our plane-wave PAW DFT code. That relaxed the atoms of cells 1 and 2 again, and found the force constants by perturbation theory, at 500 eV and Γ with the levels smeared by 0.2 eV. They were interpolated to 4×4×4 wavevectors, and the theory's delta function was given a standard deviation of 0.41 to 0.44 meV. The structure is frozen at every temperature. Anharmonicity and the long free paths of sound waves are left out.", "known_error": "It failed our check on 17 totals from laboratories, with a root-mean-square error of the logarithm of 44%, against 42% for a guess from one resistivity for all. Without one paper's three Fe–Sn films, whose values are indirect, those are 27 and 39%. By a split made afterwards, the seven non-magnetic ones, all bulk glasses of Zr or Pd, give 9 and 15%, but are too few to judge by. The electrons' part has the resistivity's error. In five non-magnetic glasses the vibrations' part was 0.4 to 0.8 of what the measured total leaves after the Wiedemann–Franz law. Only room temperature was compared.", "total_at_300_k_w_per_m_k": 5.56, "electrons_part_at_300_k_w_per_m_k": 5.02, "their_lorenz_number_v2_per_k2": 2.46e-08, "vibrations_part_at_300_k_w_per_m_k": 0.54, "total_by_temperature_w_per_m_k": {"100 K": 2.11, "150 K": 2.99, "200 K": 3.85, "250 K": 4.7, "300 K": 5.56, "400 K": 7.28, "500 K": 9.03, "600 K": 10.8}}, "thermopower": {"method": "The same Kubo–Greenwood sums, in r²SCAN without spin, by our plane-wave PAW DFT code.", "known_error": "It isn't converged in the mesh or the broadening, and halving or doubling that flipped its sign in about a third of 270 alloys. In three papers' nine glasses, eight of them based on Ca or Ga, its sign was right, and its root-mean-square error was 4 µV/K, against 6 for guessing zero. It didn't follow their changes with composition.", "at_300_k_microvolt_per_k": 2.8, "its_standard_error_over_the_cells": 0.8, "at_other_broadenings_microvolt_per_k": {"0.05 eV": 3.2, "0.2 eV": 1.9}}, "density_of_states": {"method": "Our sums over the same levels, in r²SCAN without spin, by our plane-wave PAW DFT code, each broadened by exp(−x²/s²) with s = 0.15 eV, and counting both spins.", "known_error": "It wasn't checked against measurements. A measured Sommerfeld coefficient is larger than the bare one, by the electrons' coupling to vibrations and spins.", "at_the_fermi_level_per_ev_and_atom": 1.1, "bare_sommerfeld_coefficient_mj_per_k2_and_mole_of_atoms": 2.5, "by_depth_below_the_fermi_level_per_ev_and_atom": {"0.5 eV": 1.3, "1 eV": 1.35, "1.5 eV": 1.09, "2 eV": 0.84, "2.5 eV": 0.93, "3 eV": 0.78, "3.5 eV": 1.26, "4 eV": 1.01, "4.5 eV": 0.27, "5 eV": 0.15, "5.5 eV": 0.11, "6 eV": 0.08, "6.5 eV": 0.05, "7 eV": 0.0, "7.5 eV": 0.0, "8 eV": 0.0}}, "thermodynamics": {"method": "Our harmonic sums over the modes of cells 1 and 2, in r²SCAN without spin, by our plane-wave PAW DFT code, at constant volume and with no part for electrons or spins.", "known_error": "They weren't checked against measurements. They leave out anharmonicity, expansion, the glass transition and the configurational entropy.", "heat_capacity_j_per_g_k": {"100 K": 0.177, "150 K": 0.206, "200 K": 0.219, "250 K": 0.225, "300 K": 0.228, "400 K": 0.232, "500 K": 0.233, "600 K": 0.234}, "vibrational_entropy_at_300_k_j_per_k_and_mole_of_atoms": 40.4, "zero_point_energy_mev_per_atom": 23.7}, "notes_on_the_results": {"remarks": ["1 of the 6 melts showed Bragg peaks at first, and ended amorphous only when cooled again, faster."]}, "run_times": ["r²SCAN ground state and Kubo–Greenwood sums in our DFT code, 6 runs (97 to 103 atoms): 395 to 522 s each on 16 vCPUs (AMD EPYC).", "r²SCAN relaxation, perturbation theory and Allen–Feldman sums in our DFT code, 2 runs (97 to 103 atoms): 3,827 to 4,482 s each on 16 vCPUs (AMD EPYC)."]}